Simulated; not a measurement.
{"formula": "Li2LaPrO2Se2", "space_group": "P4mm", "property": "band gap", "method": {"name": "HSE06, without phonons or spin–orbit coupling", "program": "our DFT code", "known_error": "In our tests on six semiconductors with 4f electrons in the core, HSE06's gap was narrower than the measured one, mostly an edge of absorption, by 0.35 eV on average and by up to 0.6."}, "notes": ["Real 4f levels can lie within the gap, and absorb light below it.", "The remaining notes are on the crystal's structure and ground state.", "Pr is calculated as trivalent, with its 4f electrons held in the core, so their moment and levels are left out. Its PAW file is pslibrary's, regenerated with an added f projector that was set by agreement with VASP.", "Pr's filled 4f level can really lie above the anions' bands, and narrow the gap greatly. Pr₂O₃'s measured optical gap is 3.9 eV (quoted by Boust et al., arXiv:2110.00400), while in our test HSE06 gave 5.3 with Pr's 4f shell frozen."], "structure": {"cell": {"a": 4.075, "c": 9.077}, "sites": [["Li", "2c", 0.5, 0, 0], ["La", "1a", 0, 0, 0.368], ["Pr", "1b", 0.5, 0.5, 0.6344], ["O", "2c", 0.5, 0, 0.5014], ["Se", "1a", 0, 0, 0.8286], ["Se", "1b", 0.5, 0.5, 0.1687]], "relaxed_in": "r²SCAN", "starting_structure": "a calculated one from the Open Quantum Materials Database"}, "values": {"band_gap_eV": 3.61, "gap_type": "direct", "valence_top_at": "Γ", "conduction_bottom_at": "Γ", "least_direct_gap_eV": 3.61}, "ground_state": {"method": "r²SCAN", "program": "our DFT code", "energy_above_hull_meV_per_atom": 0, "band_gap_eV": 3.23, "magnetic_order_without_4f_moments": "none"}, "run_times": {"this_property": ["Our DFT code, HSE06 single point with band energies (8 atoms, 36 k-points, bands at 4 k-points): 36 s on 16 vCPUs (Intel Xeon)."]}}